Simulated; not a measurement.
{"formula": "Ta4CN", "space_group": "C2/m", "property": "electric field gradients and quadrupole couplings", "method": {"name": "r²SCAN", "program": "dft", "known_error": "In our tests on 74 crystals, 83 quadrupole couplings of various elements lay typically 10% from the measured ones, and within 25% four times in five, though small ones can be far off."}, "notes": ["The gradients are for atoms at rest. Vzz is the tensor's principal value of largest size. A coupling is the size of eQVzz/h, for the isotope's tabulated quadrupole moment Q (Stone, IAEA, INDC(NDS)-0833, 2021). A site's number counts its element's sites in the structure's order.", "Spin–orbit coupling is left out, which can move the gradients at and beside Ta. In our tests it moved some heavy elements' by next to nothing, and Bi's in Bi₂Se₃ by over half."], "caution": "Some of these results are doubtful; see the notes after them.", "structure": {"cell": {"a": 11.169, "b": 3.1, "c": 5.368, "beta": 118.79}, "sites": [["Ta", "4i", 0.1279, 0, 0.797], ["Ta", "4i", 0.3736, 0, 0.706], ["C", "2a", 0, 0, 0], ["N", "2d", 0, 0.5, 0.5]], "relaxed_in": "r²SCAN", "starting_structure": "a calculated one from the Alexandria database"}, "values": {"sites": {"Ta1": {"Vzz_1e21_V_per_m2": -14.0, "asymmetry": 0.39, "isotope": "181Ta", "quadrupole_coupling_size_MHz": 1075, "highest_NQR_line_MHz": 227}, "Ta2": {"Vzz_1e21_V_per_m2": 11.9, "asymmetry": 0.76, "isotope": "181Ta", "quadrupole_coupling_size_MHz": 913, "highest_NQR_line_MHz": 184}, "C": {"Vzz_1e21_V_per_m2": 0.09, "asymmetry": 0.7}, "N": {"Vzz_1e21_V_per_m2": 0.37, "asymmetry": 0.54, "Vzz_axis": "along b", "isotope": "14N", "quadrupole_coupling_size_MHz": 0.185, "highest_NQR_line_MHz": 0.164}}}, "ground_state": {"method": "r²SCAN", "program": "dft", "energy_above_hull_meV_per_atom": 47, "magnetic_order": "none"}, "notes_on_the_results": {"notes": ["By Löwdin's projections, N's p orbital along the axis of Vzz holds 1.39 electrons, and the two across it 1.39 each on average. These counts move charge from anions to cations, so they compare only between sites with like neighbours, and to about 0.03 electron. In our tests an imbalance of under 0.2 electron followed the gradient poorly.", "At Ta1, Ta2 and C, a coarser mesh of k-points may change the gradient by up to a quarter, or by 0.04 × 10²¹ V/m² where it is small."]}, "run_times": {"this_property": ["r²SCAN single point with electric field gradients, 2 runs (6 atoms): 10 s (2,304 k-points) and 17 s (5,184 k-points) on 16 vCPUs (AMD EPYC).", "r²SCAN single point (6 atoms, 1,080 k-points): 18 s on 4 vCPUs (AMD EPYC).", "Together these used 8.4 vCPU-minutes."]}}